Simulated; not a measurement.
{"formula": "BeCdSn2As4", "space_group": "I-4", "property": "Seebeck coefficient against doping and temperature", "of": {"carriers": "holes"}, "method": {"name": "Boltzmann equation at a constant relaxation time, on r²SCAN's bands with spin–orbit coupling and without rVV10", "program": "The DFT code and BoltzTraP2 26.3.1", "known_error": "In our tests on 18 doped crystals with gaps under 1 eV in r²SCAN, it missed 76 measured coefficients by 24 μV/K in the median, and nine in ten by under 100."}, "notes": ["BoltzTraP2 interpolated the bands from 207 k-points that symmetry leaves distinct, and misses further points near the edges by about 1 meV.", "The undoped values hang on the gap, and the coefficient above all on the assumption that electrons and holes have the same relaxation time. At 300 K they hold only for a perfect crystal, since a real one's defects can outnumber so few carriers.", "Each mass is that of one parabolic band with as many holes and the same conductivity or Seebeck coefficient. Those are of the holes alone, and count the undoped crystal's own among them.", "The values without an axis are for grains of all orientations side by side.", "While one sign of carrier conducts, the coefficient depends on how the relaxation time changes with energy, and not on its length. The second set of values has scattering in proportion to the density of states, which in doped crystals missed measurements by more, nearly always falling short, and sometimes had the wrong sign.", "Doping only moves the Fermi level in the static crystal's bands, which is crude at 10²¹ per cm³. Phonon drag and polarons are left out, and whether the crystal can be so doped or so heated isn't calculated.", "The remaining notes are on the crystal's structure and ground state.", "With spin–orbit coupling a gap in r²SCAN+rVV10 is usually too narrow, so it needn't be nearer the real one than the gap without."], "caution": "Some of these results are doubtful; see the notes after them.", "values": {"net_doping_per_cm3": [1e+18, 1e+19, 1e+20, 1e+21], "seebeck_coefficient_microvolt_per_K": {"300 K": [363, 211, 100, 40], "600 K": [468, 341, 180, 77], "900 K": [-23, 370, 242, 109]}, "seebeck_coefficient_with_scattering_by_density_of_states_microvolt_per_K": {"300 K": [209, 66, 44, 16], "600 K": [-5, 181, 83, 31], "900 K": [-238, -10, 120, 45]}, "seebeck_coefficient_by_axis_microvolt_per_K": {"a": {"300 K": [352, 204, 100, 40], "600 K": [460, 337, 177, 77], "900 K": [-53, 361, 239, 109]}, "c": {"300 K": [401, 230, 101, 40], "600 K": [490, 353, 185, 76], "900 K": [66, 391, 248, 108]}}, "conductivity_over_relaxation_time_1e18_per_ohm_m_s": {"300 K": [0.086, 0.73, 6.2, 51], "600 K": [0.07, 0.64, 5.9, 50], "900 K": [0.28, 0.63, 5.6, 49]}, "conductivity_over_relaxation_time_by_axis_1e18_per_ohm_m_s": {"a": {"300 K": [0.099, 0.81, 6.6, 52], "600 K": [0.076, 0.69, 6.3, 52], "900 K": [0.31, 0.67, 5.9, 51]}, "c": {"300 K": [0.059, 0.57, 5.3, 49], "600 K": [0.058, 0.54, 5.2, 48], "900 K": [0.21, 0.54, 5.0, 46]}}, "undoped_seebeck_coefficient_microvolt_per_K": {"300 K": -484, "600 K": -248, "900 K": -149}, "undoped_seebeck_coefficient_with_scattering_by_density_of_states_microvolt_per_K": {"300 K": -683, "600 K": -344, "900 K": -229}, "undoped_seebeck_coefficient_by_axis_microvolt_per_K": {"a": {"300 K": -478, "600 K": -262, "900 K": -174}, "c": {"300 K": -502, "600 K": -206, "900 K": -67}}, "undoped_conductivity_over_relaxation_time_1e18_per_ohm_m_s": {"300 K": 0.00021, "600 K": 0.038, "900 K": 0.31}, "undoped_conductivity_over_relaxation_time_by_axis_1e18_per_ohm_m_s": {"a": {"300 K": 0.00024, "600 K": 0.043, "900 K": 0.35}, "c": {"300 K": 0.00015, "600 K": 0.028, "900 K": 0.22}}, "undoped_carriers_of_each_sign_per_cm3": {"300 K": 410000000000000.0, "600 K": 1.2e+17, "900 K": 1.5e+18}, "fermi_level_below_the_valence_band_top_eV": {"300 K": [-0.03, 0.04, 0.15, 0.41], "600 K": [-0.15, -0.03, 0.12, 0.4], "900 K": [-0.25, -0.12, 0.07, 0.38]}, "conductivity_mass_in_electron_masses": {"300 K": [0.33, 0.39, 0.46, 0.56], "600 K": [0.43, 0.44, 0.48, 0.56], "900 K": [0.48, 0.48, 0.5, 0.57]}, "seebeck_mass_in_electron_masses": {"300 K": [0.36, 0.49, 0.78, 1.3], "600 K": [0.68, 0.71, 0.86, 1.3], "900 K": [0.88, 0.9, 0.98, 1.3]}, "highest_power_factor_over_relaxation_time_1e10_W_per_m_K2_s": {"300 K": 8.0, "600 K": 30, "900 K": 58}, "doping_at_that_power_factor_per_cm3": {"300 K": 1e+21, "600 K": 1e+21, "900 K": 1e+21}, "seebeck_coefficient_at_that_power_factor_microvolt_per_K": {"300 K": 40, "600 K": 77, "900 K": 109}, "with_a_coefficient_of_at_least_100_microvolt_per_K": {"highest_power_factor_over_relaxation_time_1e10_W_per_m_K2_s": {"300 K": 6.2, "600 K": 27}, "doping_at_that_power_factor_per_cm3": {"300 K": 1e+20, "600 K": 5e+20}, "seebeck_coefficient_at_that_power_factor_microvolt_per_K": {"300 K": 100, "600 K": 100}}, "gap_of_these_bands_eV": 0.41}, "structure": {"cell": {"a": 5.817, "c": 11.733}, "sites": [["Be", "2a", 0, 0, 0], ["Cd", "2c", 0, 0.5, 0.25], ["Sn", "2b", 0, 0, 0.5], ["Sn", "2d", 0, 0.5, 0.75], ["As", "8g", 0.2238, 0.2248, 0.8854]], "relaxed_in": "r²SCAN+rVV10", "starting_structure": "a calculated one from the Open Quantum Materials Database"}, "ground_state": {"method": "r²SCAN+rVV10", "program": "dft", "energy_above_hull_meV_per_atom": 22, "magnetic_order": "none"}, "notes_on_the_results": {"notes": ["The undoped crystal's own electrons and holes change the coefficient by 10 μV/K or more up to 10¹⁸ per cm³ at 600 K and up to 10¹⁹ at 900 K, and the second set's often at heavier doping and lower temperature too. Those values, of which some even have their sign reversed, hang on the gap, and on giving electrons and holes the same relaxation time. r²SCAN usually makes a gap too narrow. HSE06 gives these bands a gap of 0.77 eV.", "The bands have a gap of 0.41 eV, against a gap of 0.51 eV without spin–orbit coupling.", "Within 0.3 eV of their top, the valence bands have maxima at Γ (one valley) and at Γ (one valley, 0.11 eV lower).", "The highest power factor is sought among the dopings of 10¹⁷ to 10²¹ per cm³ that give the coefficient the carriers' own sign, and leave the Fermi level within 0.5 eV of the gap. At 300, 600 and 900 K it is still rising at one of those limits. At 300 and 600 K its coefficient is under 100 μV/K in size, so the carriers' own conduction of heat would leave a poor thermoelectric.", "The remaining notes are on the crystal's structure and ground state.", "In r²SCAN+rVV10, a gap as narrow as this crystal's is often half the real one, or less."]}, "run_times": {"this_property": ["r²SCAN single point, 2 runs (8 atoms): 9 s (4×4×4 k-mesh) and 15 s (200 k-points) on 4 vCPUs (AMD EPYC).", "r²SCAN single point with band energies, 2 runs (8 atoms, 128 k-points): 10 s (bands at 3 k-points) and 24 s (bands at 97 k-points) on 4 vCPUs (AMD EPYC).", "r²SCAN+SOC single point with band energies, 4 runs (8 atoms, 5×5×5 k-mesh): from 13 s (bands at 15 k-points) to 33 s (bands at 120 k-points) on 16 vCPUs (AMD EPYC), summing to 89 s.", "BoltzTraP2, band interpolation and Boltzmann transport (8 atoms, 14 bands, 207 irreducible k-points): 11 s on 4 vCPUs (Intel Xeon).", "BoltzTraP2, band interpolation and search for valleys (8 atoms, 14 bands, 207 irreducible k-points): 9 s on 4 vCPUs (Intel Xeon).", "Together these used 29 vCPU-minutes."]}}